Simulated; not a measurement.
{"film": "amorphous In–Hf oxide (In:Hf = 5:1)", "atoms_in_a_cell": {"In": 50, "Hf": 10, "O": 95}, "method": "Plane-wave PAW calculations in our DFT code, on periodic amorphous cells of 52 to 72 metal atoms, which a learned potential quenched and r²SCAN relaxed. The other methods are single points there, and the nuclei are at rest. DD-PBE0 has 1/ε∞ of exact exchange, and HISS is a double range-separated hybrid. DD-RSH-CAM has Thomas and Fermi's range here, counting any filled outer d shells, which isn't fitted to ε(q) as the published method's is. In the gaps that share is 0.243 and that range 1.26 Å⁻¹, while for ε∞ DD-PBE0's share is 1.11 over r²SCAN's ε∞ of the cell. The structures are from the one k-point (¼, ¼, ¼), and the levels and masses from a 2×2×2 mesh that includes Γ. Permittivities are by perturbation theory, with the field on a shifted 2×2×2 mesh in r²SCAN, and at that one k-point in DD-PBE0, which lowered a hybrid's ε∞ by 1% in a cell of InGaZnO₄. The middle of the smooth cutoff is at 540 eV, or 510 in the hybrids and 570 in TASK, and the ageing's trials were at 330.", "film's_making": "The film is modelled by 6 cubic and periodic cells of 155 atoms, with no surface and no hydrogen of their own. They're fully oxidised (In at +3, Hf at +4), so no cation dopes them, and they have no carriers. A learned potential cooled each from a melt, at 30 K/ps from 1,900 to 700 K, at no pressure. Its cations began mixed at random, and cells so small can't show whether they would separate. 5 more of this film's cells were dropped for beginning to crystallise. r²SCAN relaxed the cells to zero pressure, though a cube keeps a shear stress, mostly of 1 to 2 GPa, and aged them: it put a vacancy (neutral, and +2) or a proton at each O, or a hydride beside each metal atom, relaxed, undid that and relaxed again, and kept forms that were over 0.04 eV lower with no O–O or metal–metal bond. A wider search can still find lower ones. A sputtered or ALD film isn't made so, and its structure may differ.", "definitions": "The gap is from the highest filled level to the lowest empty one. The former is a localised tail state, so it isn't a Tauc gap. An edge's zero is the electrostatic potential within 0.5 Å of the O nuclei, less the free atom's, as a mean. It depends on the PAW datasets, so only changes between films in one method mean anything. Those aren't band offsets, since the zero moves with O's neighbours, as a core level does. The mass is the mean of three at the conduction band's minimum, with no carriers. The ions' part is harmonic and at fixed strain, and one soft mode can raise it greatly, so a film's is its cells' median. A metal atom is bonded to each O within 2.65 Å for In and 2.75 Å for Hf. The number of atoms that a state is spread over is the inverse of the sum of their shares' squares. Bragg strength is the mean of the three largest |⟨exp(ik·r)⟩|², and crystal-like atoms are counted by Steinhardt's q₆, each for the more ordered of the cations and the anions. A cell that passed 0.35 or 25% was dropped.", "known_errors": "The following tests are of the same methods in amorphous In–Ga–Zn oxides, and not in this film. In one cell of InGaZnO₄, Γ alone gave gaps within 0.05 eV (1.1%) of this mesh's in r²SCAN, TASK, HSE06, PBE0, DD-RSH-CAM and G₀W₀, and finer meshes raised r²SCAN's ε∞ by 0.4%. G₀W₀'s gap there, at Γ, was 21% wider from HSE06 than from r²SCAN. Before any ageing, eight cells of InGaZnO₄ that were three times as large had mean gaps at Γ 11 ± 4% narrower in r²SCAN and 7 ± 2% in HSE06 than eight of 168 atoms (with standard errors). So the gap isn't converged in size, probably since a larger cell holds a deeper tail state. In r²SCAN those cells were 1.3 ± 0.8% denser, and their mean bonds 0.1 to 0.2% longer. For ten cells drawn at random across the films, r²SCAN in VASP (at 600 eV, with its own PAW datasets) gave gaps at Γ 1.2 to 2.7% narrower than our DFT code's, and pressures of 0.8 to 1.1 GPa, which our DFT code's stiffnesses turn into 0.8 to 1.2% more volume. With harder datasets, at 750 eV and Γ alone, one of them had −0.6 GPa.", "lab_check": "Measured amorphous oxides with Sn, Si or Mg were compared with the nearest of our films, or with a mean of two. Films with W, Al, Hf or any other added cation weren't checked, nor were any masses, edges or permittivities. Four densities, of In–Si and In–Sn oxides, were 7.2% off in r²SCAN (root mean square), and their changes by 60% of the measured ones, which misses our bars of 5 and 50%. In–Si's three were 5 to 9% too high and In–Sn's 4% too low, but they were measured in different ways. With no bar set, ours were 16 and 21% denser than an ALD Sn–Zn oxide and SnO₂ from solution. The peaks of nine In–O, Sn–O and Zn–O bond lengths were 0.8% off (root mean square), within our bar of 2%. Against six measured gaps of oxides with Sn or Mg, HSE06's were 17 to 45% too narrow (31% on average), which misses our bar of 15%, r²SCAN's 63% and TASK's 36%, while DD-RSH-CAM's were on average 18% too wide. HISS's and DD-PBE0's were 12 and 15% off, either way (root mean squares). No method gave the changes from film to film better than guessing none, though the papers' ways of reading a gap differ by about as much as their films do. A measured gap is an extrapolated onset, which leaves out the tail states that set these.", "cell": 4, "structure_in_r²SCAN": {"cube's_side_Å": 12.7366, "positions_Å": ["In 2.622 11.324 12.636", "In 9.985 3.963 0.614", "In 0.614 4.436 6.901", "In 3.589 9.583 9.564", "In 3.460 5.019 0.881", "In 1.335 7.979 1.436", "In 12.647 1.340 7.750", "In 8.034 2.294 10.461", "In 6.928 6.987 6.537", "In 1.871 11.329 6.446", "In 7.119 5.954 0.659", "In 5.831 7.228 9.756", "In 6.775 2.691 1.236", "In 8.484 9.157 0.892", "In 5.371 3.941 10.984", "In 12.655 9.098 4.312", "In 11.872 10.125 7.866", "In 3.407 10.240 2.895", "In 0.967 8.260 10.979", "In 8.946 0.403 0.117", "In 11.502 6.818 8.870", "In 10.655 7.088 2.672", "In 7.991 1.393 3.901", "In 6.449 3.965 7.395", "In 4.619 12.473 5.129", "In 4.957 6.910 3.245", "In 11.348 12.438 5.165", "In 9.917 12.302 9.277", "In 0.870 12.105 10.226", "In 4.750 0.661 9.969", "In 6.490 9.916 4.058", "In 11.059 3.303 4.144", "In 0.286 5.303 12.388", "In 4.308 9.185 6.330", "In 0.666 11.785 2.526", "In 1.248 1.708 4.697", "In 3.142 1.449 1.969", "In 10.093 3.297 7.595", "In 6.529 10.587 8.083", "In 11.498 10.581 12.452", "In 4.679 8.483 0.412", "In 0.219 2.727 1.538", "In 3.518 2.046 7.449", "In 11.756 3.108 10.343", "In 7.210 0.851 7.125", "In 10.448 6.246 6.002", "In 2.589 5.478 9.990", "In 4.662 3.309 4.158", "In 1.386 5.377 3.386", "In 1.478 8.000 7.562", "Hf 2.108 2.357 11.134", "Hf 9.477 9.151 5.864", "Hf 10.493 7.226 12.140", "Hf 9.619 11.046 2.888", "Hf 6.264 10.475 11.398", "Hf 8.903 8.740 9.018", "Hf 3.647 5.546 6.394", "Hf 6.069 12.125 1.420", "Hf 7.994 4.809 3.826", "Hf 8.647 5.471 9.953", "O 4.812 11.124 0.090", "O 5.332 11.577 3.275", "O 3.375 0.057 6.813", "O 6.595 3.141 3.378", "O 7.448 9.741 9.956", "O 2.476 4.881 7.974", "O 12.725 8.670 9.082", "O 10.095 9.116 2.323", "O 3.352 3.909 11.776", "O 4.999 6.541 0.946", "O 2.753 0.172 11.072", "O 11.636 10.986 3.520", "O 8.679 7.285 5.521", "O 9.581 0.004 4.016", "O 5.769 10.853 6.109", "O 10.957 8.049 4.807", "O 2.743 9.882 7.725", "O 7.258 11.888 12.405", "O 12.447 8.590 12.694", "O 6.683 9.001 12.714", "O 11.277 4.332 6.003", "O 11.875 1.662 5.505", "O 5.042 8.942 2.620", "O 12.176 6.561 10.865", "O 6.035 1.899 11.046", "O 0.808 12.310 4.940", "O 5.385 5.886 7.496", "O 7.897 12.160 8.348", "O 9.665 5.311 11.691", "O 5.886 4.221 0.230", "O 4.579 3.469 6.347", "O 0.512 11.491 0.442", "O 1.029 4.145 10.655", "O 5.150 1.157 1.315", "O 12.135 3.381 8.312", "O 7.191 6.293 11.210", "O 11.843 3.404 12.376", "O 7.676 0.763 1.895", "O 11.665 11.686 10.678", "O 8.275 4.369 1.718", "O 0.470 1.506 10.039", "O 3.402 2.286 9.554", "O 7.324 4.974 5.740", "O 5.764 8.152 5.118", "O 3.477 1.461 4.220", "O 10.702 10.805 6.257", "O 4.839 8.787 11.022", "O 2.825 6.644 2.478", "O 6.921 6.273 2.906", "O 9.909 5.461 8.120", "O 10.942 2.774 2.093", "O 4.589 5.681 10.217", "O 8.943 7.114 0.869", "O 2.398 7.562 9.509", "O 1.915 5.013 5.360", "O 10.124 10.311 9.011", "O 5.134 11.339 9.779", "O 10.142 11.721 1.004", "O 12.731 6.453 7.234", "O 4.517 5.392 4.558", "O 0.944 1.114 2.687", "O 9.197 0.631 10.810", "O 0.541 9.503 6.273", "O 9.989 5.481 3.821", "O 7.069 4.083 9.538", "O 2.854 9.344 0.822", "O 1.319 9.717 2.934", "O 6.484 0.826 5.216", "O 1.947 10.254 10.803", "O 9.709 3.434 9.810", "O 0.103 7.192 3.045", "O 1.281 4.599 1.330", "O 8.125 2.664 7.384", "O 9.790 7.314 10.157", "O 10.419 8.193 7.545", "O 3.582 3.519 2.370", "O 9.898 9.227 12.072", "O 9.037 3.041 4.449", "O 7.653 6.978 8.656", "O 3.081 7.466 6.315", "O 5.250 8.820 8.279", "O 11.355 6.027 0.879", "O 3.323 10.571 4.969", "O 2.814 12.028 1.934", "O 10.604 1.057 7.998", "O 1.828 1.911 0.308", "O 1.515 2.333 6.747", "O 7.978 9.257 7.238", "O 0.455 11.967 8.074", "O 0.400 3.514 3.702", "O 8.505 10.170 4.480", "O 5.524 1.503 8.144", "O 1.889 6.763 12.332", "O 8.511 2.466 12.582", "O 7.627 10.702 2.142"], "greatest_shear_stress_from_being_held_cubic_GPa": 1.3}, "network_in_r²SCAN": {"percent_of_atoms_by_their_number_of_bonds": {"In": {"4": 2, "5": 38, "6": 58, "7": 2}, "Hf": {"6": 80, "7": 20}, "O": {"3": 41, "4": 58, "5": 1}}, "bonds'_quartiles_Å": {"In–O": [2.115, 2.174, 2.235], "Hf–O": [2.039, 2.101, 2.155]}, "percent_of_linked_polyhedra_that_share": {"a corner": 65, "an edge": 35, "a face": 1}, "radius_of_a_cell's_widest_void_to_the_nuclei_Å": 2.6, "Bragg_strength": 0.35, "percent_of_crystal-like_atoms": 22, "mean_Bader_charges_e": {"In": 1.94, "Hf": 2.7, "O": -1.31}}, "edge_states_in_HSE06": {"highest_filled": {"atoms_that_it_is_spread_over": 17, "percent_on": {"In": 6, "Hf": 1, "O": 93}}, "lowest_empty": {"atoms_that_it_is_spread_over": 132, "percent_on": {"In": 42, "Hf": 2, "O": 55}}}, "warnings_on_these_values": ["permittivities: soft_polar_mode", "DD-PBE0's ε∞: coarse_field_mesh"], "values": {"gap, in eV": {"r²SCAN": 1.6, "TASK": 2.52, "HSE06": 2.51, "HISS": 3.37, "DD-PBE0": 3.15, "DD-RSH-CAM": 3.81}, "valence edge against a reference at the O atoms, in eV": {"r²SCAN": -10.57, "TASK": -11.11, "HSE06": -11.23, "HISS": -12.23, "DD-PBE0": -11.6, "DD-RSH-CAM": -12.3}, "conduction edge against a reference at the O atoms, in eV": {"r²SCAN": -8.96, "TASK": -8.59, "HSE06": -8.72, "HISS": -8.86, "DD-PBE0": -8.44, "DD-RSH-CAM": -8.48}, "electron's effective mass, in m₀": {"r²SCAN": 0.256, "TASK": 0.308, "HSE06": 0.272}, "optical permittivity ε∞": {"r²SCAN": 4.41, "DD-PBE0": 4.01}, "ions' part of the static permittivity": {"r²SCAN": 12.3}, "density, in g/cm³": {"r²SCAN": 7.27}, "mean In–O bond, in Å": {"r²SCAN": 2.187}, "mean Hf–O bond, in Å": {"r²SCAN": 2.114}, "mean number of bonds of In": {"r²SCAN": 5.6}, "mean number of bonds of Hf": {"r²SCAN": 6.2}, "mean number of bonds of O": {"r²SCAN": 3.6}}, "ageing_in_r²SCAN": {"trials": 719, "distinct_lower_forms_found,_summed_over_their_rounds": 4, "lower_forms_taken": 3, "each_cell's_fall_in_energy_eV": [0.8], "like_trials_afterwards_at_random_sites": 24, "falls_of_over_0.04_eV_in_those": []}, "note_on_the_runs": "A run of the ageing, or of its test, holds up to about 50 relaxations, of which only the longest gives the steps and atoms below. A figure in a warning there is one run's.", "run_times": ["anneals by molecular dynamics, and relaxations with a learned potential, and not DFT, 3 runs (155 atoms): 74 to 717 s each on one shared H100.", "r²SCAN relaxation of the atoms and the volume, in our DFT code, 4 runs (155 atoms): 48 to 102 s each on 16 vCPUs (Intel Xeon).", "rough r²SCAN relaxations that age the cell, in our DFT code, 241 runs (154 to 156 atoms): 96 to 2,553 s each on 8 vCPUs (AMD EPYC, Intel Xeon).", "r²SCAN relaxations of the ageing's lower forms, in our DFT code, 3 runs (155 atoms): 58 to 156 s each on 16 vCPUs (Intel Xeon).", "permittivities by perturbation theory, in r²SCAN and then DD-PBE0, in our DFT code (155 atoms): 104 s on one H100.", "single points in r²SCAN, TASK, HSE06, HISS, DD-PBE0, DD-RSH-CAM, with the search for lower states, in our DFT code (155 atoms): 196 s on one H100.", "effective masses by perturbation theory, in r²SCAN, TASK and HSE06, in our DFT code (155 atoms): 28 s on one H100.", "r²SCAN relaxations that test the cell's ageing, in our DFT code (154 atoms): 3,770 s on 16 vCPUs (Intel Xeon)."]}